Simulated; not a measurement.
{"formula": "MgPd2Au3", "space_group": "P-1", "property": "orbital make-up of the electronic states", "method": {"name": "r²SCAN, with Löwdin's projections of the states", "program": "our DFT code", "known_error": "In our tests on 61 crystals, our DFT code and VASP agreed within 0.05 eV on a centre and 1 point on a share nine times in ten, but another choice of orbitals often changes a share by 10 to 60% of itself, and typically moves a centre by 0.1 eV, or by 0.3 for an early metal's d and 0.7 for a metal's p."}, "notes": ["Our DFT code projects the states on free atoms' orbitals, made orthogonal by Löwdin's method, and our own script averages over energy, so counts and shares are approximate.", "A shell's centre is the mean energy of the middle 80% of its filled states, over all its element's atoms, and its marks are the means around their 10% and 90% points. Its count includes its share of the bonds, so a formally empty shell has one too.", "Energies are from the Fermi level, and states are counted down to −12 eV. A shell may have gaps between its marks, so its centre is a mean and needn't be a level. Weight in a distant band can pull a mark far out, and the centre too.", "Densities of states are of both spins, and are converged to about 5%, except beside narrow peaks and in dips. Those at the Fermi level are averaged over about 0.1 eV, so beside a steep edge they take in its tail.", "These states are calculated without spin–orbit coupling, which would split Au 5d."], "caution": "Some of these results are doubtful; see the notes after them.", "structure": {"cell": {"a": 4.951, "b": 6.439, "c": 6.988, "alpha": 112.14, "beta": 90.7, "gamma": 105.33}, "sites": [["Mg", "2i", 0.1294, 0.1216, 0.3583], ["Pd", "2i", 0.2096, 0.876, 0.9582], ["Pd", "2i", 0.4448, 0.1257, 0.7028], ["Au", "2i", 0.0354, 0.3653, 0.7835], ["Au", "2i", 0.2971, 0.636, 0.5447], ["Au", "2i", 0.3719, 0.3666, 0.1205]], "relaxed_in": "r²SCAN", "starting_structure": "a calculated one from the Alexandria database"}, "values": {"filled_shells": {"Pd 4d": {"electrons_per_atom": 9.5, "centre_eV": -2.39, "lower_mark_eV": -4.8, "upper_mark_eV": -1.0}, "Au 5d": {"electrons_per_atom": 9.8, "centre_eV": -4.48, "lower_mark_eV": -6.1, "upper_mark_eV": -2.2}}, "states_at_the_fermi_level_per_eV_per_atom": 0.31, "mean_states_per_eV_per_atom_in_ranges_from_the_fermi_level": {"−1.5 to 0 eV": 0.82, "−0.3 to 0 eV": 0.35, "0 to 0.3 eV": 0.31, "0 to 1.5 eV": 0.28}, "shares_at_the_fermi_level_percent": {"Pd 4d": 32, "Au 5d": 14, "the rest": 54}, "states_at_the_fermi_level_per_eV_per_atom_of_its_element": {"Pd 4d": 0.3, "Au 5d": 0.086}}, "ground_state": {"method": "r²SCAN", "program": "our DFT code", "energy_above_hull_meV_per_atom": 55, "magnetic_order": "none"}, "notes_on_the_results": {"notes": ["Within 1.5 eV of the Fermi level the density of states, per eV and atom and averaged over about 0.1 eV, is highest (1.64) at −1.35 eV. Within 1.5 eV of the Fermi level it is lowest (0.26) at +1.45 eV.", "The rest of the states lies in shells that aren't named, such as most elements' outer s, or in no orbital, as between the atoms. At the Fermi level it is so large that the named shells are a poor description. Most metals' empty p shells aren't projected on, so their neighbours' counts and shares take in part of that weight."]}, "run_times": {"this_property": ["Our DFT code, r²SCAN single point with density of states (12 atoms, 288 k-points, 1,680-point k-mesh for the density of states): 1.9 min on 16 vCPUs (Intel Xeon)."]}}